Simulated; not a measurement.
{"material": "amorphous Fe₆₅Ge₃₅", "nominal_atomic_percent": {"Fe": 65.0, "Ge": 35.0}, "how_its_cells_were_made": "The learned potential PET-OMat-S 1.0 cooled 4 melts of about 100 atoms (starting temperature 1300 to 1400 K) at 10 to 31 K/ps, with its pressure corrected to DFT's, to 45% of their starting temperature, and then to 300 K in a few ps. VASP, in r²SCAN at one k-point, with collinear spin from a ferromagnetic start, then relaxed each glass's atoms and volume at 0 K. So fast a quench leaves more disorder than a real glass has, and the composition may really crystallise or unmix.", "cell": "Number 1 of 4. One cell's values scatter about the glass's.", "atoms_in_the_cell": {"Fe": 65, "Ge": 35}, "structure": {"method": "A learned potential's quench, relaxed in r²SCAN by VASP.", "cubic_cell_side_angstrom": 10.97, "positions_angstrom": {"Fe": [[5.86, 1.3, 8.15], [4.77, 6.7, 8.2], [6.07, 4.01, 5.2], [0.98, 7.58, 0.37], [7.26, 10.21, 9.26], [2.14, 3.02, 7.43], [8.68, 9.73, 2.52], [3.32, 6.93, 0.98], [4.61, 10.82, 10.3], [8.35, 8.79, 7.0], [3.95, 7.57, 3.54], [4.43, 9.15, 1.65], [4.38, 2.41, 10.12], [4.35, 10.81, 6.04], [0.32, 5.95, 9.38], [10.37, 7.1, 5.32], [2.28, 1.25, 5.65], [8.79, 10.73, 0.11], [10.64, 1.39, 10.43], [10.68, 8.1, 2.94], [9.02, 0.71, 4.24], [8.56, 0.58, 6.73], [2.08, 3.18, 9.96], [6.11, 5.94, 3.5], [4.52, 3.79, 8.14], [9.44, 3.46, 2.41], [5.08, 8.31, 10.23], [10.17, 5.99, 1.31], [7.41, 2.87, 6.97], [7.35, 0.97, 2.45], [3.04, 10.05, 4.14], [3.15, 3.19, 1.31], [2.1, 5.82, 5.04], [7.61, 7.86, 0.07], [7.67, 5.2, 1.29], [8.84, 4.4, 8.26], [10.71, 9.23, 7.15], [3.41, 7.94, 6.36], [0.76, 10.66, 3.39], [6.37, 5.68, 10.02], [3.34, 0.94, 8.19], [1.18, 7.27, 7.13], [2.97, 0.14, 1.59], [8.76, 5.12, 5.95], [0.27, 4.94, 6.93], [6.57, 1.32, 5.21], [2.73, 9.29, 10.74], [10.25, 2.6, 6.5], [2.07, 10.0, 6.79], [8.69, 1.88, 8.91], [6.66, 1.15, 10.54], [10.95, 2.11, 3.89], [1.47, 6.48, 2.76], [7.35, 9.99, 4.79], [1.02, 4.02, 2.65], [6.47, 8.66, 2.92], [2.73, 7.03, 9.52], [0.59, 10.34, 0.83], [10.36, 3.86, 0.11], [9.29, 8.33, 9.31], [5.46, 8.54, 5.36], [4.85, 2.24, 3.72], [5.23, 4.61, 1.47], [0.77, 0.98, 8.07], [1.03, 1.97, 1.35]], "Ge": [[6.7, 3.34, 9.43], [2.68, 5.44, 7.57], [9.84, 8.58, 0.67], [8.57, 3.02, 4.77], [5.29, 10.69, 3.62], [9.96, 0.85, 1.99], [10.3, 5.37, 3.76], [0.06, 0.34, 5.78], [4.64, 6.04, 5.52], [2.41, 1.74, 3.32], [10.91, 3.25, 8.76], [6.9, 7.83, 8.67], [2.12, 0.77, 10.31], [6.63, 5.23, 7.38], [7.54, 7.21, 5.15], [3.44, 4.97, 3.13], [3.92, 9.3, 8.33], [9.65, 9.33, 4.83], [9.72, 10.65, 8.82], [0.93, 8.69, 9.15], [4.42, 2.37, 6.2], [9.69, 6.73, 7.58], [1.5, 5.16, 0.51], [3.98, 4.97, 10.33], [6.88, 3.52, 2.89], [8.85, 5.85, 10.2], [6.45, 10.26, 6.99], [5.09, 1.61, 1.34], [8.45, 2.39, 0.44], [8.37, 7.17, 2.59], [1.5, 8.26, 4.83], [5.71, 6.97, 1.27], [2.06, 8.83, 2.18], [1.28, 3.57, 5.19], [6.54, 9.97, 0.75]]}}, "density": {"method": "The volume that VASP's r²SCAN gave after the learned potential's quench.", "known_error": "Against 31 measured amorphous metals it was 3% high on average, and its root-mean-square error in a change was 9%.", "g_per_cm3": 7.76}}